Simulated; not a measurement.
{"formula": "Cs2PbSe2S", "space_group": "C2/m", "property": "orbital make-up of the electronic states", "method": {"name": "r²SCAN+rVV10, with Löwdin's projections of the states", "program": "our DFT code", "known_error": "In our tests on 61 crystals, our DFT code and VASP agreed within 0.05 eV on a centre and 1 point on a share nine times in ten, but another choice of orbitals often changes a share by 10 to 60% of itself, and typically moves a centre by 0.1 eV, or by 0.3 for an early metal's d and 0.7 for a metal's p."}, "notes": ["Our DFT code projects the states on free atoms' orbitals, made orthogonal by Löwdin's method, and our own script averages over energy, so counts and shares are approximate.", "A shell's centre is the mean energy of the middle 80% of its filled states, over all its element's atoms, and its marks are the means around their 10% and 90% points. Its count includes its share of the bonds, so a formally empty shell has one too.", "Energies are from the valence-band top, and states are counted down to −17 eV. A shell may have gaps between its marks, so its centre is a mean and needn't be a level. Weight in a distant band can pull a mark far out, and the centre too.", "The shares of the highest filled and the lowest empty state are means over any states that are degenerate with them. Those within 0.3 eV can differ, since a flatter band nearby can outweigh that state.", "The rest of the states lies in shells that aren't named, such as most elements' outer s, or in no orbital, as between the atoms. Most metals' empty p shells aren't projected on, so their neighbours' counts and shares take in part of that weight.", "The empty d shell of Cs isn't projected on, so the other atoms' shares take in part of that weight.", "These states are calculated without spin–orbit coupling, which would split Cs 5p, Pb 6p and Se 4p."], "caution": "The crystal's structure or ground state is in some doubt; see the notes after the results.", "values": {"filled_shells": {"Cs 5p": {"electrons_per_atom": 6.0, "centre_eV": -7.52, "lower_mark_eV": -7.7, "upper_mark_eV": -7.3}, "Pb 6s": {"electrons_per_atom": 1.4, "centre_eV": -8.28, "lower_mark_eV": -12.9, "upper_mark_eV": -6.6}, "Pb 6p": {"electrons_per_atom": 2.0, "centre_eV": null, "lower_mark_eV": null, "upper_mark_eV": -1.6}, "Se 4p": {"electrons_per_atom": 4.9, "centre_eV": -0.72, "lower_mark_eV": -3.2, "upper_mark_eV": -0.2}, "S 3p": {"electrons_per_atom": 4.7, "centre_eV": -1.66, "lower_mark_eV": -4.2, "upper_mark_eV": -0.4}}, "shares_within_0.3_eV_of_the_valence_band_top_percent": {"Se 4p": 87, "S 3p": 9, "the rest": 4}, "shares_within_0.3_eV_of_the_conduction_band_bottom_percent": {"Se 4p": 40, "Pb 6s": 26, "S 3p": 24, "Pb 6p": 1, "the rest": 9}, "shares_of_the_highest_filled_state_percent": {"Se 4p": 91, "S 3p": 6, "the rest": 3}, "shares_of_the_lowest_empty_state_percent": {"Se 4p": 43, "Pb 6s": 18, "S 3p": 12, "the rest": 27}}, "structure": {"cell": {"a": 14.718, "b": 7.408, "c": 10.595, "beta": 125.8}, "sites": [["Cs", "4i", 0.0836, 0, 0.354], ["Cs", "4i", 0.295, 0, 0.1719], ["Pb", "4i", 0.3784, 0, 0.806], ["Se", "4i", 0.1885, 0, 0.7623], ["Se", "4i", 0.3939, 0, 0.578], ["S", "4g", 0, 0.2445, 0]], "relaxed_in": "r²SCAN+rVV10", "starting_structure": "a calculated one from the Open Quantum Materials Database"}, "ground_state": {"method": "r²SCAN+rVV10", "program": "our DFT code", "energy_above_hull_meV_per_atom": 67, "magnetic_order": "none"}, "notes_on_the_results": {"notes": ["Part of Pb 6p lies far down, among the s bands, which pull its lower mark down to −11.5 eV, and can pull its centre too, which comes out at −4.39 eV, so neither is given as a value.", "The highest energy at which Cs 5p holds most of the states is −7.35 eV, and the next band begins 0.20 eV above that.", "The remaining notes are on the crystal's structure and ground state.", "Spin–orbit coupling narrows the gap in r²SCAN+rVV10 little, if at all. In our tests on such compounds of Pb, Bi or Po, that gap was typically 20 to 30% narrower than HSE06's, which may itself be too wide."]}, "run_times": {"this_property": ["Our DFT code, r²SCAN+rVV10 single point with density of states (12 atoms, 4×4×4 k-mesh, 9×9×9 k-mesh for the density of states): 79 s on 16 vCPUs (Intel Xeon)."]}}